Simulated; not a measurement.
{"formula": "KGd(SO4)2·H2O", "space_group": "P2_1/c", "property": "Mössbauer parameters", "of": {"nucleus": "155Gd"}, "method": {"name": "r²SCAN", "program": "dft", "known_error": "In our tests its isomer shifts missed 17 measured ones by 0.02 mm/s on average, of a range of 0.7."}, "notes": ["The parameters are for atoms at rest. Velocities are for the γ ray of 86.5 keV. The coupling is eQVzz, for the ground level's tabulated quadrupole moment Q of +1270 mb (Stone, IAEA, INDC(NDS)-0833, 2021).", "The isomer shift is against a source in SmPd₃, from the density at the nucleus by a straight line that is fitted to the measured shifts of 17 sites. Thirteen of those sites are in closely related silicides, and none is in an oxide. In our tests on three metals, Vzz was 0.4 to 1.6 times the measured one.", "Spin–orbit coupling is left out, which can move the gradients at and beside Gd. In our tests it moved some heavy elements' by next to nothing, and Bi's in Bi₂Se₃ by over half.", "The gradients are those of the magnetic state, whose order, uneven filling of the orbitals or slight distortion can give a site a gradient or an asymmetry that the structure's symmetry forbids.", "The remaining notes are on the crystal's structure and ground state.", "The gap in r²SCAN is typically 20 to 30% too narrow, by our tests.", "r²SCAN can choose the wrong magnetic order, or give one to a crystal that really has none."], "caution": "The crystal's structure or ground state is in some doubt; see the notes after the results.", "structure": {"cell": {"a": 10.18, "b": 8.283, "c": 10.354, "beta": 118.96}, "sites": [["K", "4e", 0.2075, 0.1702, 0.1853], ["Gd", "4e", 0.2546, 0.6421, 0.0407], ["H", "4e", 0.3201, 0.5136, 0.4783], ["H", "4e", 0.4381, 0.5502, 0.6381], ["S", "4e", 0.051, 0.635, 0.1835], ["S", "4e", 0.4932, 0.206, 0.5959], ["O", "4e", 0.0596, 0.7407, 0.5838], ["O", "4e", 0.0827, 0.7067, 0.3257], ["O", "4e", 0.102, 0.0657, 0.3839], ["O", "4e", 0.1626, 0.5099, 0.2014], ["O", "4e", 0.3356, 0.5762, 0.564], ["O", "4e", 0.3774, 0.6173, 0.8995], ["O", "4e", 0.4006, 0.0938, 0.6298], ["O", "4e", 0.4043, 0.2143, 0.9542], ["O", "4e", 0.4466, 0.6727, 0.283]], "relaxed_in": "r²SCAN", "starting_structure": "a calculated one from the Materials Project"}, "values": {"sites": {"Gd": {"isomer_shift_mm_per_s": 0.61, "quadrupole_coupling_mm_per_s": 2.41, "Vzz_1e21_V_per_m2": 5.48, "asymmetry": 0.77, "Vzz_axis": "at 68° to its shortest bond (to O)"}}}, "ground_state": {"method": "r²SCAN", "program": "dft", "energy_above_hull_meV_per_atom": 0, "magnetic_order": "ferromagnetic", "kind_of_order_is_decided_in_this_method": false}, "notes_on_the_results": {"notes": ["No hyperfine field is given, since in our tests at Eu and Gd its contact part was 3 to 8 times the whole measured field.", "The remaining notes are on the crystal's structure and ground state.", "The magnetic order is undecided, since the lowest states are too close to rank with confidence."]}, "run_times": {"this_property": ["r²SCAN single point with electric field gradients (60 atoms, 60 k-points, spin-polarised): 2.3 min on 16 vCPUs (AMD EPYC)."]}}